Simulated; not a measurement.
{"formula": "TiMnCo2", "space_group": "P4/mmm", "property": "phonon-limited electrical resistivity", "method": {"name": "Harmonic phonons and their coupling to each spin's electrons by linear response in PBEsol, without spin–orbit coupling, and then the Boltzmann equation with the spins held in the ground state's order, whose result our own script scales to the converged plasma energies", "program": "dft", "known_error": "It leaves out magnons and disorder of the spins, and in our tests it gave 0.24 to 0.79 times the measured resistivities of seven magnets that are ordered at 300 K, and Fe's current a polarisation of 21%, against 77% measured in a film (arXiv:2412.20531)."}, "notes": ["Its metals are perfectly ordered here, and a real alloy of them may not be. The resistivity is the ordered model's. Scattering by disorder is left out, and can far outweigh the phonons', so the disordered alloy's may be many times higher.", "The mesh of phonons stands for a supercell 12 Å wide.", "The resistivity that is given without an axis is the inverse of the conductivity's mean over directions, any mean free path is a mean too, and each plasma energy a root mean square.", "Magnons and disorder of the spins are left out. They add to the resistivity and mix the two spins' currents, the more so the nearer the ordering temperature is, which isn't calculated here.", "A magnet's phonons are interpolated plainly, with no correction from the mesh for the Fermi surface, which can put λ a fifth or more off.", "These numbers are for spins that are held in order, which can itself make directions differ. If the real crystal orders only below 300 K, or not at all, then at 300 K its current isn't polarised, and any disordered moments may scatter more than the phonons do.", "It's in PBEsol since we don't run r²SCAN's linear response on magnets.", "The remaining notes are on the crystal's structure and ground state.", "r²SCAN can give a metal moments that are too large, or that the real one lacks, and can choose the wrong order."], "caution": "Some of these results are doubtful; see the notes after them.", "values": {"resistivity_300K_microohm_cm": 15, "resistivity_by_axis_300K_microohm_cm": {"a": 15, "c": 14}, "current_weighted_mean_free_path_300K_nm": 16, "currents_spin_polarisation_towards_the_majority_percent": -2, "largest_size_of_that_polarisation_along_any_direction_percent": 10, "carriers_by_spin": {"majority": {"plasma_energy_eV": 2.6, "states_at_fermi_level_per_eV_per_atom": 0.28, "electron_phonon_coupling_lambda": 0.19, "transport_electron_phonon_coupling": 0.2}, "minority": {"plasma_energy_eV": 2.3, "states_at_fermi_level_per_eV_per_atom": 0.11, "electron_phonon_coupling_lambda": 0.15, "transport_electron_phonon_coupling": 0.16}}}, "structure": {"cell": {"a": 4.069, "c": 3.014}, "sites": [["Ti", "1a", 0, 0, 0], ["Mn", "1c", 0.5, 0.5, 0], ["Co", "2e", 0, 0.5, 0.5]], "relaxed_in": "r²SCAN", "starting_structure": "a calculated one from the Open Quantum Materials Database"}, "ground_state": {"method": "r²SCAN", "program": "dft", "energy_above_hull_meV_per_atom": 0, "magnetic_order": "ferrimagnetic"}, "notes_on_the_results": {"notes": ["The values aren't for the structure given, but for the one to which it relaxes again in PBEsol, where its volume is 4.7% smaller. The moments within its atoms' spheres are 20% below the ground state's, and its net moment is 4.82 μB per formula unit, against the ground state's 4.98.", "The current is shared between the spins by Ziman's formula, as if only phonons scattered, and no collision flipped a spin. Its polarisation is then −2% in the mean over directions, and runs from −7% to +10% with the direction.", "Any mean free path isn't scaled to the converged plasma energies, and its convergence wasn't checked. With an eighth of the points on the mesh for the Fermi surface, the resistivity differs by up to 8%. For a spin that carries much of the current, the density of states on the mesh for the Fermi surface is 4% above the converged one, so λ is probably about as much too high. The phonons' own mesh wasn't refined. At q = (0.5, 0, 0), q = (0.5, 0, 0.5), q = (0.5, 0.5, 0) and q = (0.5, 0.5, 0.5) in the reciprocal axes of the cell that is given, where a distortion would double the primitive cell, the phonons are merely interpolated, so an instability there could be missed."]}, "run_times": {"this_property": ["PBEsol single point (4 atoms, 160 k-points, spin-polarised): 5 s on 4 vCPUs (Intel Xeon).", "PBEsol relaxation (4 atoms, 768 k-points, spin-polarised, 7 steps): 15 s on 4 vCPUs (Intel Xeon).", "PBEsol relaxation (4 atoms, 4,320 k-points, spin-polarised, 5 steps): 10 s on 16 vCPUs (Intel Xeon).", "PBEsol DFPT electron–phonon coupling with its ground state and Boltzmann resistivity (4 atoms, 972 k-points, 36-point q-mesh, 18,432-point fine k- and q-mesh, spin-polarised): 12 min on 60 vCPUs (Intel Xeon).", "Together these used 12 vCPU-hours."]}}